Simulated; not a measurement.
{"material": "amorphous Ga₂O₃ on AlGaAs₂", "family": "amorphous insulators on silicon, germanium and other cubic channels", "design": {"channel": "AlGaAs2", "host": "Ga", "guest": null, "share": 0.2, "nitrogen": 0}, "what": "one periodic stack of amorphous Ga₂O₃ and AlGaAs₂(001), with two interfaces", "formula": "Al24Ga86As40O105", "method": "A stack is periodic, with two abrupt interfaces on AlGaAs₂(001), and has no native oxide, interlayer, hydrogen or fixed charge. Both of the channel's faces end in Al and Ga. The insulator has just enough extra anions to take the electrons of the faces' cut bonds. The channel is an unstrained, ordered cell of eight atoms, and not a random alloy. The insulator was melted and quenched between the faces by the learned potential PET-MAD, with every mass set to 25 u, under restraints that keep the channel whole, its back bonds free of anions, the anions apart and the film unpolarised. Then r²SCAN relaxed it for up to about eight steps at one k-point, with the channel's inner planes held, and lined up the two sides by the potentials at their atoms. The insulator's edges are medians over 6 cells of the glass alone, which PET-MAD quenched and r²SCAN relaxed. They are from PBE0 with 1/ε∞ of exact exchange, in one snapshot of PET-MAD's zero-point and 300 K vibrations. The channel's edges are HSE06's at r²SCAN's lattice, with the valence edge raised as spin–orbit coupling raises r²SCAN's. The code is our DFT code, but for the channel's lattice and spin–orbit shift and the glass's ε∞, which are VASP's.", "check_against_measurements": {"summary": "This method failed its check, against internal photoemission from one group on 12 channels and photoemission from seven groups on silicon. Between channels, a change in the insulator's conduction edge over the channel's valence edge was 0.68 eV off (root mean square), where 0.5 was allowed and predicting no change gives 0.70. A change of insulator was 0.69 eV off for electrons, against 0.64, and 0.87 for holes, against 0.92. Without silica, both were about twice as far off as predicting no change. Against internal photoemission, the conduction edges of insulators other than silica lay 0.5 eV too low on silicon, on average, and 0.5 eV too high on germanium. Barriers for holes were 0.7 eV too high on average, and Al₂O₃'s and HfO₂'s on silicon 0.9 to 2.3 eV too high. Nine of the alloy channels weren't compared, SiGe among them. The channel's gap, which the barrier for electrons subtracts, is unchecked, as are the density, the permittivity and the bonds.", "properties": {}}, "caveats": ["The potential feels no long-range field, and it sets where the ions near the interface end up, and so the interface's dipole. Melting eight pairs again in r²SCAN moved their mean barriers by up to 0.7 eV, and the standard errors leave that out.", "A stack has a gap if r²SCAN gives it over 0.3 eV at its one k-point. The others are averaged in, and the mean is unsound if they are the majority.", "By our own rule, a cell is partly crystallised if its cations' strongest Bragg peak is over half a perfect crystal's. Glassy ones have 0.15 to 0.4 of it, and some lie between.", "The hybrid's gaps of these glasses can miss those of real films by about 2 eV either way. Silica's is 9.9 eV against a measured 8.9 (Afanas'ev and Stesmans, 2000)."], "this_stack": {"electron_barrier_ev": -0.617, "hole_barrier_ev": 3.567, "r2scan_gap_at_one_k_point_ev": 1.01}, "mean_of_all_stacks": {"electron_barrier_ev": -0.785, "hole_barrier_ev": 3.735, "percent_with_a_gap": 80.0}, "partly_crystallised": false, "strongest_bragg_peak_of_the_cations": 0.276, "mean_atom_of_the_channel_faces": {"bonds_to_insulator_anions": 2.188, "bonds_to_insulator_cations": 0.188, "bonds_along_the_face": 0.0, "share_with_under_four_bonds": 0.062}, "largest_force_left_ev_angstrom": 0.063, "quench_ps": 14.7, "structure_from_learned_potential": {"lattice_angstrom": [[11.347, 0.0, 0.0], [0.0, 11.347, 0.0], [0.0, 0.0, 32.239]], "sites_fractional": [["Al", 0.9607, 0.9904, 0.4443], ["Ga", 0.2691, 0.2807, 0.4292], ["Al", 0.9874, 0.5093, 0.4364], ["Ga", 0.2724, 0.786, 0.4415], ["Al", 0.4833, 0.996, 0.4463], ["Ga", 0.7746, 0.29, 0.4462], ["Al", 0.4677, 0.4932, 0.4444], ["Ga", 0.7741, 0.7627, 0.4314], ["As", 0.1155, 0.383, 0.393], ["As", 0.3814, 0.1264, 0.3954], ["As", 0.1174, 0.8858, 0.4005], ["As", 0.3732, 0.6353, 0.3975], ["As", 0.6205, 0.3827, 0.4011], ["As", 0.8717, 0.1376, 0.3988], ["As", 0.6164, 0.8776, 0.3984], ["As", 0.8795, 0.6295, 0.3876], ["Al", 0.9987, 0.248, 0.3515], ["Ga", 0.2479, 0.0029, 0.3536], ["Al", 0.0093, 0.7585, 0.3509], ["Ga", 0.2498, 0.5073, 0.3523], ["Al", 0.507, 0.2534, 0.3532], ["Ga", 0.7467, 0.004, 0.3546], ["Al", 0.5016, 0.751, 0.3523], ["Ga", 0.7437, 0.4979, 0.3523], ["As", 0.1246, 0.125, 0.308], ["As", 0.3754, 0.375, 0.308], ["As", 0.1246, 0.625, 0.308], ["As", 0.3754, 0.875, 0.308], ["As", 0.6246, 0.125, 0.308], ["As", 0.8754, 0.375, 0.308], ["As", 0.6246, 0.625, 0.308], ["As", 0.8754, 0.875, 0.308], ["Al", 0.0, 0.0, 0.264], ["Ga", 0.25, 0.25, 0.264], ["Al", 0.0, 0.5, 0.264], ["Ga", 0.25, 0.75, 0.264], ["Al", 0.5, 0.0, 0.264], ["Ga", 0.75, 0.25, 0.264], ["Al", 0.5, 0.5, 0.264], ["Ga", 0.75, 0.75, 0.264], ["As", 0.1246, 0.375, 0.22], ["As", 0.3754, 0.125, 0.22], ["As", 0.1246, 0.875, 0.22], ["As", 0.3754, 0.625, 0.22], ["As", 0.6246, 0.375, 0.22], ["As", 0.8754, 0.125, 0.22], ["As", 0.6246, 0.875, 0.22], ["As", 0.8754, 0.625, 0.22], ["Al", 0.0, 0.25, 0.176], ["Ga", 0.25, 0.0, 0.176], ["Al", 0.0, 0.75, 0.176], ["Ga", 0.25, 0.5, 0.176], ["Al", 0.5, 0.25, 0.176], ["Ga", 0.75, 0.0, 0.176], ["Al", 0.5, 0.75, 0.176], ["Ga", 0.75, 0.5, 0.176], ["As", 0.1246, 0.125, 0.132], ["As", 0.3754, 0.375, 0.132], ["As", 0.1246, 0.625, 0.132], ["As", 0.3754, 0.875, 0.132], ["As", 0.6246, 0.125, 0.132], ["As", 0.8754, 0.375, 0.132], ["As", 0.6246, 0.625, 0.132], ["As", 0.8754, 0.875, 0.132], ["Al", 0.0007, 0.9973, 0.0895], ["Ga", 0.2562, 0.247, 0.0857], ["Al", 0.0034, 0.4953, 0.0862], ["Ga", 0.2555, 0.7475, 0.0864], ["Al", 0.4974, 0.9982, 0.0867], ["Ga", 0.7473, 0.2565, 0.0869], ["Al", 0.5087, 0.4928, 0.0864], ["Ga", 0.7575, 0.745, 0.0884], ["As", 0.1294, 0.3643, 0.039], ["As", 0.377, 0.1232, 0.037], ["As", 0.1094, 0.8595, 0.0467], ["As", 0.3995, 0.6274, 0.0421], ["As", 0.6135, 0.3604, 0.0386], ["As", 0.8917, 0.1376, 0.0479], ["As", 0.6185, 0.8569, 0.0463], ["As", 0.8825, 0.6206, 0.0418], ["Al", 0.0469, 0.2363, 0.9819], ["Ga", 0.2253, 0.9933, 0.0059], ["Al", 0.0196, 0.7102, 0.9895], ["Ga", 0.2571, 0.5063, 0.0026], ["Al", 0.5003, 0.1816, 0.9728], ["Ga", 0.7299, 0.0239, 0.0246], ["Al", 0.5488, 0.7115, 0.9824], ["Ga", 0.7423, 0.4971, 0.0023], ["Ga", 0.9474, 0.2589, 0.7333], ["O", 0.2034, 0.8272, 0.8247], ["Ga", 0.1527, 0.6217, 0.5108], ["O", 0.1766, 0.43, 0.8576], ["Ga", 0.2836, 0.5566, 0.6738], ["O", 0.1961, 0.2233, 0.5575], ["O", 0.8118, 0.0438, 0.6459], ["Ga", 0.9517, 0.6886, 0.5758], ["Ga", 0.2723, 0.7313, 0.9578], ["O", 0.9293, 0.075, 0.5614], ["O", 0.1862, 0.9676, 0.5504], ["O", 0.8105, 0.4582, 0.9492], ["Ga", 0.0268, 0.9622, 0.5375], ["Ga", 0.1716, 0.1217, 0.8709], ["O", 0.0408, 0.0344, 0.8886], ["O", 0.944, 0.7025, 0.6322], ["O", 0.6858, 0.9036, 0.5453], ["Ga", 0.6636, 0.1175, 0.6268], ["Ga", 0.8233, 0.2155, 0.5464], ["Ga", 0.5731, 0.8403, 0.6921], ["Ga", 0.0375, 0.7837, 0.8035], ["O", 0.8269, 0.0058, 0.9481], ["O", 0.5897, 0.2198, 0.6595], ["Ga", 0.8129, 0.7746, 0.8513], ["Ga", 0.3114, 0.9431, 0.8132], ["Ga", 0.8118, 0.6487, 0.6655], ["O", 0.9458, 0.8257, 0.5401], ["O", 0.4371, 0.9973, 0.5539], ["Ga", 0.9489, 0.0443, 0.8353], ["O", 0.6824, 0.751, 0.648], ["O", 0.3039, 0.4671, 0.9432], ["Ga", 0.5305, 0.2626, 0.7081], ["Ga", 0.2979, 0.7422, 0.8614], ["O", 0.8944, 0.3336, 0.6893], ["Ga", 0.9063, 0.3552, 0.9199], ["O", 0.6703, 0.622, 0.9707], ["Ga", 0.5681, 0.5651, 0.7162], ["O", 0.6147, 0.9706, 0.89], ["Ga", 0.0887, 0.1952, 0.5126], ["Ga", 0.3254, 0.8868, 0.5255], ["O", 0.5934, 0.9646, 0.6217], ["Ga", 0.713, 0.8977, 0.9275], ["O", 0.322, 0.5831, 0.7764], ["O", 0.9397, 0.3622, 0.8638], ["O", 0.3614, 0.2214, 0.712], ["O", 0.8576, 0.7671, 0.7937], ["O", 0.9027, 0.0965, 0.7332], ["O", 0.5466, 0.4109, 0.7328], ["Ga", 0.8462, 0.9797, 0.6982], ["O", 0.565, 0.4872, 0.8905], ["Ga", 0.3524, 0.0568, 0.7174], ["O", 0.0722, 0.3421, 0.94], ["Ga", 0.5357, 0.0542, 0.7686], ["Ga", 0.2961, 0.3496, 0.5164], ["Ga", 0.5498, 0.3711, 0.7902], ["O", 0.0323, 0.9559, 0.7915], ["Ga", 0.7977, 0.7357, 0.7443], ["Ga", 0.801, 0.6121, 0.9263], ["O", 0.4543, 0.8044, 0.6497], ["O", 0.4275, 0.3687, 0.5464], ["Ga", 0.9335, 0.1189, 0.6169], ["O", 0.7743, 0.7111, 0.5722], ["Ga", 0.6481, 0.5684, 0.8462], ["O", 0.8638, 0.438, 0.4609], ["Ga", 0.0684, 0.3431, 0.8224], ["O", 0.3626, 0.5921, 0.8601], ["O", 0.105, 0.1978, 0.7326], ["Ga", 0.8256, 0.3141, 0.8261], ["O", 0.5697, 0.0636, 0.4813], ["O", 0.3678, 0.048, 0.7754], ["Ga", 0.6895, 0.8395, 0.5995], ["Ga", 0.6047, 0.3235, 0.8874], ["O", 0.5792, 0.2071, 0.7602], ["O", 0.4262, 0.6689, 0.9481], ["O", 0.7655, 0.6845, 0.4845], ["Ga", 0.2237, 0.7337, 0.5988], ["O", 0.7829, 0.5099, 0.6339], ["O", 0.3106, 0.8847, 0.9692], ["O", 0.0058, 0.9221, 0.6934], ["O", 0.1472, 0.8238, 0.6373], ["O", 0.4148, 0.8409, 0.8856], ["O", 0.9656, 0.631, 0.9428], ["O", 0.4307, 0.0759, 0.9386], ["O", 0.7312, 0.8763, 0.7174], ["Ga", 0.04, 0.4252, 0.5583], ["Ga", 0.2299, 0.3039, 0.7347], ["O", 0.2136, 0.24, 0.4811], ["Ga", 0.5456, 0.8622, 0.8487], ["Ga", 0.7104, 0.5644, 0.5872], ["O", 0.5211, 0.7216, 0.7313], ["O", 0.1825, 0.3953, 0.7812], ["Ga", 0.5269, 0.4869, 0.5361], ["O", 0.166, 0.6448, 0.9878], ["Ga", 0.798, 0.8201, 0.5153], ["Ga", 0.2039, 0.3773, 0.9107], ["O", 0.698, 0.4691, 0.5405], ["O", 0.3076, 0.0236, 0.6304], ["O", 0.974, 0.299, 0.5288], ["Ga", 0.3041, 0.469, 0.8208], ["O", 0.415, 0.3543, 0.8194], ["O", 0.9186, 0.6973, 0.7078], ["Ga", 0.4299, 0.9267, 0.6087], ["O", 0.032, 0.8411, 0.9542], ["O", 0.5216, 0.5617, 0.4873], ["Ga", 0.0369, 0.7371, 0.9075], ["O", 0.5573, 0.1832, 0.8584], ["O", 0.7232, 0.6092, 0.7155], ["O", 0.3595, 0.3913, 0.4588], ["O", 0.9348, 0.3397, 0.7833], ["O", 0.1994, 0.7202, 0.9065], ["Ga", 0.4175, 0.162, 0.8885], ["O", 0.5767, 0.8496, 0.9569], ["O", 0.8224, 0.9493, 0.854], ["O", 0.6438, 0.1196, 0.9828], ["O", 0.8002, 0.7746, 0.9131], ["O", 0.6066, 0.9764, 0.8095], ["Ga", 0.0608, 0.0327, 0.741], ["O", 0.2493, 0.748, 0.4974], ["O", 0.1034, 0.0882, 0.9738], ["O", 0.1776, 0.464, 0.5277], ["O", 0.0894, 0.0907, 0.6281], ["O", 0.6462, 0.7396, 0.8452], ["O", 0.0797, 0.1763, 0.8279], ["Ga", 0.5893, 0.0445, 0.5355], ["Ga", 0.4596, 0.6526, 0.627], ["Ga", 0.9016, 0.3882, 0.6379], ["O", 0.5485, 0.5909, 0.5849], ["O", 0.3129, 0.0467, 0.8581], ["O", 0.2658, 0.2292, 0.8989], ["O", 0.3549, 0.8015, 0.5753], ["Ga", 0.4238, 0.5407, 0.9117], ["Ga", 0.1726, 0.5688, 0.7495], ["O", 0.5049, 0.989, 0.7134], ["Ga", 0.1572, 0.9709, 0.6593], ["O", 0.2172, 0.445, 0.7063], ["O", 0.8539, 0.8876, 0.4625], ["Ga", 0.4546, 0.6772, 0.7819], ["O", 0.3002, 0.6038, 0.6197], ["O", 0.1785, 0.6641, 0.6995], ["O", 0.0697, 0.6407, 0.7822], ["O", 0.7607, 0.2214, 0.4955], ["O", 0.037, 0.4352, 0.6135], ["O", 0.3705, 0.9077, 0.4683], ["Ga", 0.221, 0.0953, 0.5882], ["O", 0.4992, 0.2833, 0.9311], ["O", 0.9038, 0.2317, 0.9608], ["O", 0.564, 0.5596, 0.7961], ["O", 0.9282, 0.5489, 0.5435], ["O", 0.0342, 0.0518, 0.4881], ["Ga", 0.0463, 0.7486, 0.6775], ["O", 0.2096, 0.9869, 0.713], ["O", 0.6758, 0.1447, 0.5698], ["O", 0.0615, 0.6086, 0.466], ["O", 0.4543, 0.5546, 0.6737], ["Ga", 0.7654, 0.1616, 0.9484], ["Ga", 0.8084, 0.5335, 0.5037], ["Ga", 0.6921, 0.0659, 0.8487], ["O", 0.817, 0.1526, 0.8258], ["O", 0.854, 0.258, 0.6044], ["Ga", 0.4416, 0.9181, 0.9348], ["O", 0.6777, 0.381, 0.8291], ["O", 0.9825, 0.7689, 0.8575], ["O", 0.1136, 0.6785, 0.5634], ["Ga", 0.9959, 0.995, 0.9423], ["O", 0.7495, 0.2592, 0.9038], ["O", 0.4265, 0.816, 0.8093], ["O", 0.7958, 0.5853, 0.8687]]}, "structure_after_r2scan": {"lattice_angstrom": [[11.347, 0.0, 0.0], [0.0, 11.347, 0.0], [0.0, 0.0, 32.239]], "sites_fractional": [["Al", 0.9601, 0.9862, 0.4445], ["Ga", 0.2673, 0.2777, 0.4292], ["Al", 0.984, 0.5062, 0.4366], ["Ga", 0.2707, 0.7821, 0.4419], ["Al", 0.4808, 0.9919, 0.4465], ["Ga", 0.7721, 0.2847, 0.4467], ["Al", 0.4665, 0.4917, 0.4444], ["Ga", 0.7714, 0.7592, 0.4318], ["As", 0.1147, 0.3815, 0.3936], ["As", 0.38, 0.1244, 0.3961], ["As", 0.1168, 0.8834, 0.4013], ["As", 0.3713, 0.6343, 0.398], ["As", 0.6194, 0.3806, 0.4019], ["As", 0.8707, 0.1358, 0.3999], ["As", 0.6157, 0.8753, 0.3993], ["As", 0.8773, 0.6281, 0.388], ["Al", 0.9975, 0.2467, 0.3517], ["Ga", 0.2471, 0.0016, 0.3534], ["Al", 0.0084, 0.7571, 0.351], ["Ga", 0.2488, 0.506, 0.3522], ["Al", 0.5056, 0.252, 0.3533], ["Ga", 0.7463, 0.0026, 0.3545], ["Al", 0.5006, 0.7499, 0.3523], ["Ga", 0.742, 0.4959, 0.3521], ["As", 0.1246, 0.125, 0.308], ["As", 0.3754, 0.375, 0.308], ["As", 0.1246, 0.625, 0.308], ["As", 0.3754, 0.875, 0.308], ["As", 0.6246, 0.125, 0.308], ["As", 0.8754, 0.375, 0.308], ["As", 0.6246, 0.625, 0.308], ["As", 0.8754, 0.875, 0.308], ["Al", 0.0, 0.0, 0.264], ["Ga", 0.25, 0.25, 0.264], ["Al", 0.0, 0.5, 0.264], ["Ga", 0.25, 0.75, 0.264], ["Al", 0.5, 0.0, 0.264], ["Ga", 0.75, 0.25, 0.264], ["Al", 0.5, 0.5, 0.264], ["Ga", 0.75, 0.75, 0.264], ["As", 0.1246, 0.375, 0.22], ["As", 0.3754, 0.125, 0.22], ["As", 0.1246, 0.875, 0.22], ["As", 0.3754, 0.625, 0.22], ["As", 0.6246, 0.375, 0.22], ["As", 0.8754, 0.125, 0.22], ["As", 0.6246, 0.875, 0.22], ["As", 0.8754, 0.625, 0.22], ["Al", 0.0, 0.25, 0.176], ["Ga", 0.25, 0.0, 0.176], ["Al", 0.0, 0.75, 0.176], ["Ga", 0.25, 0.5, 0.176], ["Al", 0.5, 0.25, 0.176], ["Ga", 0.75, 0.0, 0.176], ["Al", 0.5, 0.75, 0.176], ["Ga", 0.75, 0.5, 0.176], ["As", 0.1246, 0.125, 0.132], ["As", 0.3754, 0.375, 0.132], ["As", 0.1246, 0.625, 0.132], ["As", 0.3754, 0.875, 0.132], ["As", 0.6246, 0.125, 0.132], ["As", 0.8754, 0.375, 0.132], ["As", 0.6246, 0.625, 0.132], ["As", 0.8754, 0.875, 0.132], ["Al", 0.0007, 0.9968, 0.0894], ["Ga", 0.2557, 0.2466, 0.0862], ["Al", 0.0033, 0.4951, 0.0863], ["Ga", 0.2558, 0.7463, 0.087], ["Al", 0.4972, 0.998, 0.0865], ["Ga", 0.7471, 0.2553, 0.0872], ["Al", 0.5095, 0.4911, 0.0863], ["Ga", 0.7569, 0.7453, 0.089], ["As", 0.1272, 0.3621, 0.0396], ["As", 0.3748, 0.1218, 0.0369], ["As", 0.1088, 0.8564, 0.0467], ["As", 0.3984, 0.6268, 0.0422], ["As", 0.6117, 0.3556, 0.038], ["As", 0.8922, 0.1376, 0.0474], ["As", 0.6192, 0.8565, 0.0461], ["As", 0.8798, 0.62, 0.0424], ["Al", 0.0428, 0.2322, 0.9835], ["Ga", 0.2244, 0.9907, 0.0061], ["Al", 0.0182, 0.7081, 0.9908], ["Ga", 0.2552, 0.5035, 0.0038], ["Al", 0.4983, 0.1789, 0.9736], ["Ga", 0.7314, 0.022, 0.0241], ["Al", 0.5467, 0.7083, 0.9837], ["Ga", 0.7409, 0.4942, 0.0034], ["Ga", 0.9429, 0.2511, 0.7342], ["O", 0.2012, 0.8188, 0.8253], ["Ga", 0.1501, 0.6161, 0.5109], ["O", 0.1748, 0.4214, 0.8585], ["Ga", 0.2784, 0.5479, 0.6741], ["O", 0.1924, 0.2131, 0.5585], ["O", 0.8073, 0.035, 0.6469], ["Ga", 0.9466, 0.6816, 0.576], ["Ga", 0.2712, 0.7268, 0.9589], ["O", 0.9216, 0.0654, 0.5621], ["O", 0.182, 0.9567, 0.5518], ["O", 0.8106, 0.4544, 0.9505], ["Ga", 0.0229, 0.9562, 0.5378], ["Ga", 0.1689, 0.1142, 0.8717], ["O", 0.0375, 0.028, 0.8892], ["O", 0.9404, 0.6935, 0.6327], ["O", 0.6819, 0.8967, 0.5463], ["Ga", 0.6595, 0.1085, 0.6275], ["Ga", 0.821, 0.2072, 0.5468], ["Ga", 0.5701, 0.8312, 0.6925], ["Ga", 0.0357, 0.7752, 0.8046], ["O", 0.8235, 0.0014, 0.9484], ["O", 0.5884, 0.2101, 0.6612], ["Ga", 0.811, 0.7673, 0.8519], ["Ga", 0.3086, 0.9353, 0.8141], ["Ga", 0.8078, 0.6401, 0.666], ["O", 0.94, 0.8212, 0.542], ["O", 0.4335, 0.9896, 0.5552], ["Ga", 0.9465, 0.037, 0.836], ["O", 0.6806, 0.746, 0.6494], ["O", 0.3026, 0.4614, 0.9441], ["Ga", 0.5251, 0.2552, 0.7088], ["Ga", 0.2947, 0.7356, 0.8626], ["O", 0.8928, 0.329, 0.6904], ["Ga", 0.9062, 0.3526, 0.921], ["O", 0.6689, 0.6189, 0.9718], ["Ga", 0.5635, 0.5569, 0.7163], ["O", 0.6133, 0.9632, 0.89], ["Ga", 0.0888, 0.1899, 0.5127], ["Ga", 0.3231, 0.8793, 0.5258], ["O", 0.5889, 0.9558, 0.623], ["Ga", 0.7095, 0.8922, 0.9287], ["O", 0.3195, 0.5749, 0.7771], ["O", 0.9384, 0.3566, 0.8646], ["O", 0.3573, 0.2119, 0.7128], ["O", 0.8565, 0.7566, 0.7943], ["O", 0.8984, 0.0887, 0.7338], ["O", 0.5412, 0.4032, 0.7333], ["Ga", 0.8416, 0.971, 0.6992], ["O", 0.5623, 0.4818, 0.8909], ["Ga", 0.3488, 0.047, 0.7176], ["O", 0.0704, 0.3404, 0.9418], ["Ga", 0.5308, 0.0463, 0.769], ["Ga", 0.2951, 0.3484, 0.5153], ["Ga", 0.5465, 0.365, 0.7909], ["O", 0.0292, 0.948, 0.7919], ["Ga", 0.7947, 0.7261, 0.745], ["Ga", 0.7987, 0.608, 0.9276], ["O", 0.4507, 0.7951, 0.6504], ["O", 0.4224, 0.3659, 0.5475], ["Ga", 0.9284, 0.1093, 0.6172], ["O", 0.7699, 0.7036, 0.5737], ["Ga", 0.6463, 0.5616, 0.8469], ["O", 0.8616, 0.4328, 0.4612], ["Ga", 0.0658, 0.3354, 0.8233], ["O", 0.3588, 0.5853, 0.8611], ["O", 0.1006, 0.1896, 0.7333], ["Ga", 0.8232, 0.3077, 0.8277], ["O", 0.5669, 0.057, 0.4825], ["O", 0.3633, 0.0394, 0.7756], ["Ga", 0.6867, 0.8323, 0.6003], ["Ga", 0.6009, 0.3181, 0.888], ["O", 0.5735, 0.1994, 0.7609], ["O", 0.4247, 0.6643, 0.9488], ["O", 0.7627, 0.6802, 0.4853], ["Ga", 0.2187, 0.7267, 0.5986], ["O", 0.7793, 0.5015, 0.6344], ["O", 0.308, 0.881, 0.9693], ["O", 0.0007, 0.9127, 0.6943], ["O", 0.1451, 0.8137, 0.6386], ["O", 0.4129, 0.8345, 0.8857], ["O", 0.9631, 0.629, 0.9443], ["O", 0.4308, 0.0712, 0.9392], ["O", 0.7275, 0.8677, 0.7187], ["Ga", 0.0364, 0.4192, 0.5585], ["Ga", 0.2257, 0.2948, 0.735], ["O", 0.2117, 0.238, 0.4815], ["Ga", 0.5437, 0.8551, 0.8489], ["Ga", 0.7076, 0.5558, 0.5873], ["O", 0.5172, 0.7131, 0.7316], ["O", 0.1801, 0.3862, 0.7818], ["Ga", 0.5237, 0.4819, 0.5362], ["O", 0.1644, 0.6421, 0.9891], ["Ga", 0.7947, 0.8165, 0.5153], ["Ga", 0.2024, 0.371, 0.912], ["O", 0.6939, 0.4636, 0.5403], ["O", 0.3037, 0.0143, 0.6314], ["O", 0.9722, 0.2901, 0.5302], ["Ga", 0.3014, 0.4618, 0.8219], ["O", 0.4129, 0.3479, 0.8206], ["O", 0.9149, 0.6876, 0.7085], ["Ga", 0.4259, 0.9178, 0.6095], ["O", 0.0297, 0.839, 0.9549], ["O", 0.5168, 0.5597, 0.4882], ["Ga", 0.0345, 0.7343, 0.9088], ["O", 0.5547, 0.1768, 0.8592], ["O", 0.7186, 0.6005, 0.716], ["O", 0.3578, 0.3892, 0.459], ["O", 0.9315, 0.3307, 0.7842], ["O", 0.1968, 0.7165, 0.9077], ["Ga", 0.4144, 0.1568, 0.8894], ["O", 0.5729, 0.8451, 0.9571], ["O", 0.8196, 0.9414, 0.8531], ["O", 0.6429, 0.1188, 0.9832], ["O", 0.7964, 0.7697, 0.9135], ["O", 0.6028, 0.9703, 0.8099], ["Ga", 0.0565, 0.0242, 0.7415], ["O", 0.2482, 0.741, 0.498], ["O", 0.1012, 0.0851, 0.9746], ["O", 0.1747, 0.459, 0.5287], ["O", 0.084, 0.0796, 0.6284], ["O", 0.6442, 0.7325, 0.845], ["O", 0.0774, 0.1689, 0.8286], ["Ga", 0.5857, 0.0374, 0.5363], ["Ga", 0.4534, 0.6438, 0.6269], ["Ga", 0.898, 0.3797, 0.6383], ["O", 0.5454, 0.5827, 0.586], ["O", 0.3102, 0.0398, 0.8586], ["O", 0.2619, 0.2221, 0.8998], ["O", 0.3516, 0.7931, 0.576], ["Ga", 0.422, 0.5354, 0.9129], ["Ga", 0.1703, 0.5595, 0.7506], ["O", 0.5008, 0.9788, 0.7141], ["Ga", 0.1527, 0.9616, 0.6597], ["O", 0.2155, 0.4356, 0.7069], ["O", 0.852, 0.8844, 0.4634], ["Ga", 0.4514, 0.67, 0.7824], ["O", 0.294, 0.5968, 0.6203], ["O", 0.1731, 0.6539, 0.7004], ["O", 0.0692, 0.6315, 0.7839], ["O", 0.7546, 0.2203, 0.497], ["O", 0.033, 0.4277, 0.6139], ["O", 0.3674, 0.9039, 0.469], ["Ga", 0.2176, 0.0853, 0.5887], ["O", 0.4944, 0.2795, 0.9313], ["O", 0.9029, 0.2251, 0.9597], ["O", 0.5602, 0.5526, 0.7969], ["O", 0.9217, 0.5407, 0.5449], ["O", 0.0323, 0.0466, 0.4891], ["Ga", 0.0421, 0.7386, 0.6779], ["O", 0.2051, 0.9793, 0.7133], ["O", 0.6716, 0.1368, 0.571], ["O", 0.054, 0.605, 0.4677], ["O", 0.4491, 0.5472, 0.6742], ["Ga", 0.7631, 0.1577, 0.9482], ["Ga", 0.805, 0.5281, 0.5034], ["Ga", 0.6892, 0.0586, 0.8489], ["O", 0.8148, 0.1464, 0.8275], ["O", 0.85, 0.2494, 0.6054], ["Ga", 0.4386, 0.9134, 0.9349], ["O", 0.6755, 0.3753, 0.829], ["O", 0.9803, 0.7623, 0.8584], ["O", 0.1085, 0.6716, 0.5636], ["Ga", 0.993, 0.9925, 0.9434], ["O", 0.7461, 0.2571, 0.9041], ["O", 0.4244, 0.8095, 0.8091], ["O", 0.7934, 0.5798, 0.8697]]}, "definitions": "The barrier for holes is the channel's valence edge less the insulator's, and that for electrons is the insulator's conduction edge less the channel's. By our own rule, the glass's valence edge passes over one filled level for every 20 anions, which in oxides usually puts it 0.2 to 0.7 eV under the highest, and with nitrogen can put it further. Its conduction edge passes over up to as many empty levels that are spread over fewer than ten atoms.", "run_times": ["r²SCAN and HSE06 on the channel's crystal in our DFT code (8 atoms): 41 s on 16 vCPUs (AMD EPYC).", "melt, quench and vibrations of the glass with PET-MAD, 6 runs (125 atoms): 2,142 to 2,286 s each on 4 vCPUs (AMD EPYC).", "r²SCAN relaxation of the glass in our DFT code, 6 runs (125 atoms): 135 to 645 s each on 16 vCPUs (AMD EPYC, Intel Xeon).", "levels of the glass in our DFT code, once with HSE06 and twice with dielectric-dependent PBE0, 6 runs (125 atoms): 434 to 827 s each on 16 vCPUs (AMD EPYC).", "melt and quench of the insulator on the channel with PET-MAD, 10 runs (255 atoms): 615 to 2,002 s each on 16 vCPUs (AMD EPYC, Intel Xeon).", "r²SCAN relaxation of the stack in our DFT code, 10 runs (255 atoms): 209 to 672 s each on 16 vCPUs (AMD EPYC, Intel Xeon)."]}